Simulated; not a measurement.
{"formula": "SrSb2F12", "space_group": "P-1", "property": "point defect", "of": {"defect": "interstitial Sr"}, "method": {"name": "r²SCAN+rVV10 supercell at one k-point, searched from several starting structures in PBEsol, corrected for its size, and set against HSE06's band edges", "program": "VASP 6.6.1, with our DFT code for the band edges and the permittivity, and pydefect 0.10.1 for the correction"}, "notes": ["Charges from +2 to 0 were calculated, in a supercell of 60 atoms whose images lie 9.6 Å apart. There, at one mean-value k-point, away from Γ, VASP relaxed six defect structures with PBEsol, and then, with r²SCAN+rVV10, the best at each charge that the defect held. A relaxation stops, often at its first step in the second functional, once it is predicted to gain under 4 meV more in the first or 8 meV in the second, and that gain is counted. One that runs out of steps may have up to 50 meV left. The size correction (after Kumagai and Oba) uses a static permittivity of 5.1 to 7.5 by axis.", "Only its likeliest places were calculated, so a lower one may have been missed. Only the nearest neighbours are listed, so longer bonds may be left out.", "The remaining notes are on the crystal's structure and ground state.", "The gap of a halide in r²SCAN+rVV10 is typically 25 to 35% too narrow, by our tests."], "caution": "Some of these results are doubtful; see the notes after them.", "structure": {"cell": {"a": 4.785, "b": 4.815, "c": 8.762, "alpha": 100.92, "beta": 91.37, "gamma": 97.77}, "sites": [["Sr", "1a", 0, 0, 0], ["Sb", "2i", 0.4113, 0.3062, 0.7246], ["F", "2i", 0.1704, 0.9541, 0.717], ["F", "2i", 0.1295, 0.4531, 0.8615], ["F", "2i", 0.2404, 0.4049, 0.555], ["F", "2i", 0.3559, 0.3358, 0.2115], ["F", "2i", 0.3041, 0.8594, 0.3832], ["F", "2i", 0.4425, 0.7946, 0.0872]], "relaxed_in": "r²SCAN+rVV10", "starting_structure": "a guess, made by putting other elements into another crystal's structure, and relaxing or resizing it with learned potentials"}, "values": {"stable_charges": null, "transition_levels": null, "formation_energy_with_fermi_level_at_valence_band_top_eV": null, "formation_energy_with_fermi_level_in_mid_gap_eV": null}, "ground_state": {"method": "r²SCAN+rVV10", "program": "our DFT code", "energy_above_hull_meV_per_atom": 0, "magnetic_order": "none"}, "notes_on_the_results": {"notes": ["The band edges are HSE06's, by our DFT code, 7.2 eV apart. Aligned by the mean electrostatic potential, HSE06's valence-band top lies 1.13 eV below r²SCAN+rVV10's, and its conduction-band bottom 0.50 eV above r²SCAN+rVV10's, whose gap is 5.61 eV with the supercell's settings. These values leave out spin–orbit coupling, which hardly changes the ground state's gap. Unless it is said below, a deep level stays put while those edges move, so its depth changes by that edge's shift.", "The defect's levels aren't settled, since at a charge of 0 the whole cell rearranged. Started from the same rearrangement, the perfect supercell gains nothing that matters in PBEsol, so the rearrangement is the defect's own, and reaches too far for this cell.", "The study goes on without counting those runs of the defect, so none of the numbers below is settled. That leaves no calculated state at a charge of 0, though one there may be stable. It may lie far lower, so any formation energy below may be far too high, and any charge beyond those that were calculated is a guess. As the Fermi level rises through the gap, the defect's charge goes from +2 to +1, then 0. (+2/+1) lies 5.50 eV above the valence-band top and 1.74 eV below the conduction-band bottom. (+1/0) isn't settled: at a charge of 0, a state that holds its electron may be missing. It isn't known whether the defect can turn negative.", "At a charge of +2, it has 8 F at 2.32 to 2.74 Å, and one F atom has moved 1.0 Å away from it. At a charge of +1, with one unpaired electron and 52% of the atoms' spin on one Sb and one F, it has 8 F at 2.29 to 2.68 Å, and one F atom has moved 0.9 Å away from it.", "Formation energy, not settled: −0.10 eV with the Fermi level in mid-gap (−7.34 eV at the valence-band top and 5.15 eV or less at the conduction-band bottom), under the conditions of growth that favour the defect most, with a chemical potential, counted from the element at 0 K, of −7.82 eV for Sr, in equilibrium with solid SrSbF₇ (structure by analogy) and solid SrSbF₅ from the Materials Project. Under the conditions that favour it least, it costs 4.42 eV more. Where the energy is below zero, the defect would form until it had moved the Fermi level.", "At a charge of +1 the defect can capture a hole from the valence-band top, which frees 5.50 eV. Its luminescence isn't settled, since its levels aren't, so these numbers are only for information. The atoms then move, by 4.4 amu^½ Å in mass-weighted distance, and give 1.97 eV to phonons, so the emission peaks at 3.53 eV. Of that relaxation, 0.47 eV is the correction for the cell's size, mostly for the ions' polarisation beyond it. The motion and its forces are only those within the cell. By the forces that set off that motion, the phonons' mean energy is 56 meV, and so the Huang–Rhys factor is 35. That makes the band 0.78 eV wide at half its height in the cold, and 0.87 eV at 300 K. The two states' parabolas cross 1.6 eV up, which is the classical barrier to capture without light. Any error in HSE06's gap passes into these energies.", "At a charge of 0 at least one starting structure didn't settle, or rearranged the whole cell, and is left out.", "These further numbers aren't settled. A state at a charge of 0 isn't counted, since the whole cell rearranged. If it is counted, then by r²SCAN+rVV10's own states, at +2, +1 and 0, the metastable (+1/0) lies 3.29 eV below the conduction-band bottom, and (+2/0) lies 2.52 eV below the conduction-band bottom.", "The remaining notes are on the crystal's structure and ground state.", "The crystal's relaxation moved far from the starting structure."], "on_the_method": {"known_error": "This sort of defect wasn't checked systematically, but donors' levels deeper than 0.1 eV were 0.4 eV from measured ones on average, and anion vacancies' 0.6 eV; formation energies were 0.5 eV off for Schottky and Frenkel pairs, nearly all in halides, and a like calculation of neutral oxygen vacancies was 0.8 eV off."}}, "run_times": {"this_property": ["Our DFT code, r²SCAN single point (15 atoms, 48 k-points): 12 s on 4 vCPUs (AMD EPYC).", "Our DFT code, r²SCAN single point (15 atoms, 216 k-points): 10 s on 16 vCPUs (AMD EPYC).", "Our DFT code, r²SCAN single point with band energies (15 atoms, 48 k-points, bands at 175 k-points): 14 s on 16 vCPUs (AMD EPYC).", "Our DFT code, r²SCAN single point with band energies (15 atoms, 48 k-points, bands at 15 k-points): 13 s on 4 vCPUs (AMD EPYC).", "Our DFT code, HSE06 single point with band energies (15 atoms, 32 k-points, bands at 3 k-points): 63 s on 16 vCPUs (AMD EPYC).", "Our DFT code, r²SCAN single point with band energies (15 atoms, 96 k-points, bands at 4 k-points): 14 s on 4 vCPUs (AMD EPYC).", "Our DFT code, r²SCAN DFPT Γ-point phonons, permittivity and Born charges with their ground state (15 atoms, 48 k-points, further k-points of its own for the field's response): 33 s on 16 vCPUs (Intel Xeon).", "pydefect, finite-size charge corrections, 8 runs: 2 to 3 s each on 4 vCPUs (AMD EPYC), summing to 17 s.", "Its runs, timed or not, include those on the perfect crystal, and any on an element, but not those behind its hull of competing phases."]}}